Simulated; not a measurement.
{"formula": "Au2(SeO3)2(SeO4)", "space_group": "Cmc2_1", "property": "point defect", "of": {"defect": "interstitial Au"}, "method": {"name": "r²SCAN+rVV10 supercell at one k-point, searched from several starting structures in PBEsol, relaxed in VASP, given its energies by single points in our DFT code, corrected for its size, and set against HSE06's band edges", "program": "VASP 6.6.1 for the supercells' structures, with our DFT code for their energies, our DFT code for the band edges and the permittivity, and pydefect 0.10.1 for the correction", "known_error": "This sort of defect wasn't checked systematically, but donors' levels deeper than 0.1 eV were 0.4 eV from measured ones on average, and anion vacancies' 0.6 eV; formation energies were 0.5 eV off for Schottky and Frenkel pairs, nearly all in halides, and a like calculation of neutral oxygen vacancies was 0.8 eV off. All those tests but the oxygen vacancies' had VASP's energies for the supercells, and not our DFT code's. The cells weren't relaxed again in our DFT code, which would usually change the energies only slightly. A capture's relaxation and emission peak are more sensitive to that."}, "notes": ["Charges from +3 to −1 were calculated, in a supercell of 90 atoms whose images lie 10.4 Å apart. There, at one mean-value k-point, away from Γ, VASP relaxed twelve defect structures with PBEsol, and then, with r²SCAN+rVV10, the best at each charge that the defect held. A relaxation stops, often at its first step in the second functional, once it is predicted to gain under 4 meV more in the first or 8 meV in the second, and that gain is counted. One that runs out of steps may have up to 50 meV left. The size correction (after Kumagai and Oba) uses a static permittivity of 4.3 to 8.4 by axis.", "By these energies the crystal can't form from O₂ at 1000 K and 1 bar (−1.10 eV for O), so, of the growths that its competing phases allow, the one that needs the least of that gas is taken, whether or not it is the best. These energies put the crystal 4 meV per atom above its competing phases of other formulas, which is within the functional's error, so it is taken as level with them, which narrows the chemical potentials' range or fixes them. From its element at 0 K, whatever else that would form, it costs 0.43 eV less.", "Where Au has a partly filled d or f shell, its levels are less sure, since r²SCAN misplaces such a shell.", "The remaining notes are on the crystal's structure and ground state.", "In our tests on compounds of Rh, Ir, Pd, Pt or Au with oxygen or a halogen, the gap in r²SCAN+rVV10 was typically 30 to 50% narrower than HSE06's, which may itself be too wide."], "caution": "Some of these results are doubtful; see the notes after them.", "structure": {"cell": {"a": 16.738, "b": 6.293, "c": 8.269}, "sites": [["Au", "8b", 0.1597, 0.0324, 0], ["Se", "4a", 0, 0.1351, 0.6558], ["Se", "8b", 0.1605, 0.4587, 0.3785], ["O", "4a", 0, 0.2349, 0.476], ["O", "4a", 0, 0.2897, 0.8111], ["O", "8b", 0.0793, 0.0362, 0.1783], ["O", "8b", 0.1533, 0.3461, 0.0219], ["O", "8b", 0.1698, 0.2776, 0.535], ["O", "8b", 0.2402, 0.0287, 0.8212]], "relaxed_in": "r²SCAN+rVV10", "starting_structure": "a measured one from the Crystallography Open Database"}, "values": {"host_band_gap_eV": 2.67, "stable_charges": [2, 1, 0], "further_charges_may_be_stable": true, "transition_levels": [{"charges": "+2/+1", "above_valence_band_eV": 0.61, "below_conduction_band_eV": 2.05}, {"charges": "+1/0", "above_valence_band_eV": null, "below_conduction_band_eV": null}], "formation_energy_with_fermi_level_at_valence_band_top_eV": {"+3": -0.98, "+2": -1.07, "+1": -0.46, "0": null}, "formation_energy_with_fermi_level_in_mid_gap_eV": 0.87, "growth_for_these_energies": {"chemical_potentials_from_elements_at_0_K_eV": {"Au": -0.43}, "in_equilibrium_with": ["solid Au₂O₃ from the Materials Project"]}, "unpaired_electrons": {"+2": 1, "+1": 0}, "capture_of_a_carrier": {"charge_before": 2, "captures": "electron", "zero_phonon_line_eV": 2.05, "relaxation_energy_eV": 0.4, "mean_phonon_energy_meV": 49, "huang_rhys_factor": null, "classical_barrier_to_nonradiative_capture_eV": null, "emission_peak_if_radiative_eV": 1.66, "emission_width_at_300_K_eV": 0.38}}, "ground_state": {"method": "r²SCAN+rVV10", "program": "our DFT code", "energy_above_hull_meV_per_atom": 8, "magnetic_order": "none"}, "notes_on_the_results": {"notes": ["Aligned by the mean electrostatic potential, HSE06's valence-band top lies 0.86 eV below r²SCAN+rVV10's, and its conduction-band bottom 0.47 eV above r²SCAN+rVV10's, whose gap is 1.34 eV with the supercell's settings. These values leave out spin–orbit coupling, which widens the ground state's gap by 0.08 eV. Unless it is said below, a deep level stays put while those edges move, so its depth changes by that edge's shift.", "The formation energies and levels are from single points in our DFT code with r²SCAN+rVV10, at the same k-point, on the structures that VASP relaxed: the perfect cell's and the defect's at charges of +3, +2 and +1. The elements' energies are our DFT code's too, as the chemical potentials are. The structures, the spins, the orbitals that decide which states count, the band masses and the relaxation that follows a capture are VASP's. So are r²SCAN's own gap and band edges above.", "The level (+1/0) isn't settled: at a charge of 0, its electron might trap itself in so polar a crystal, and no distortion that would trap it was calculated. It isn't known whether the defect can turn negative.", "At a charge of +1, it has 2 O at 2.10 to 2.15 Å. At a charge of +2, with one unpaired electron and 51% of the atoms' spin on one Au, it has 3 O at 2.07 to 2.48 Å.", "At a charge of +3 it or the atoms near it can rearrange, but the best such structure that was found misses being stable by 0.09 eV where it comes nearest: it has 4 O at 1.99 to 2.17 Å, and one O atom has moved 1.2 Å towards it.", "At a charge of +2 the defect can capture an electron from the conduction-band bottom, which frees 2.05 eV. The atoms then move, by 4.1 amu^½ Å in mass-weighted distance, and give 0.40 eV to phonons, so the emission peaks at 1.66 eV. Of that relaxation, 0.15 eV is the correction for the cell's size, mostly for the ions' polarisation beyond it. The motion and its forces are only those within the cell. By the forces that set off that motion, the phonons' mean energy is 49 meV. That makes the band 0.33 eV wide at half its height in the cold, and 0.38 eV at 300 K. The classical barrier to capture and the Huang–Rhys factor are too sensitive to the small forces that were left on the initial structure to be given. Any error in HSE06's gap passes into these energies. Stiff modes rule the phonons' mean energy, and far softer ones the atoms' motion, so a Huang–Rhys factor made from that energy couldn't be trusted. This isn't the light of a transition within Au's own d or f shells, which wasn't calculated. In our tests in GaN, this method's emission peaks were 0.15 to 0.9 eV too low.", "These further numbers aren't settled. With a calculated band mass of 0.52 free-electron masses, a hydrogen-like model would bind the electron at a charge of 0 by roughly 0.16 eV.", "These numbers aren't settled, and are only for information. With the Fermi level at the valence-band top, the formation energy came out at 2.05 eV or less at a charge of 0. A bound isn't a run's energy, but that of the next charge with a weakly bound carrier added.", "With the Fermi level less than 0.54 eV above the valence-band top its energy is below zero, so it would form until it had pushed the Fermi level back.", "The size correction reaches 2.9 eV, so the energy at a charge of +3 is less sure. The level (+2/+1) lies inside r²SCAN's own valence band, and would leave the gap if it moved with that edge to HSE06's. Each charge's spin was chosen at a k-point that splits degenerate levels, and in PBEsol unless another came close there, so a higher one may be the true one. Only its likeliest places were calculated, so a lower one may have been missed. Only the nearest neighbours are listed, so longer bonds may be left out. HSE06 often makes so wide a gap too narrow, by a few tenths of an eV or, in the widest, by over 2 eV, so levels may lie further from one edge or both than is given, and one just inside the true gap may be missed. The edges' error also passes into the formation energies of charged states, and of those with a shallow or localised carrier."]}, "run_times": {"this_property": ["Our DFT code, r²SCAN single point (30 atoms, 24 k-points): 29 s on 4 vCPUs (AMD EPYC).", "Our DFT code, r²SCAN single point (30 atoms, 96 k-points): 18 s on 16 vCPUs (AMD EPYC).", "Our DFT code, r²SCAN single point with band energies (30 atoms, 24 k-points, bands at 49 k-points): 26 s on 16 vCPUs (AMD EPYC).", "Our DFT code, r²SCAN single point with band energies, 2 runs (30 atoms): 30 s (24 k-points, bands at 8 k-points) and 31 s (48 k-points, bands at 4 k-points) on 4 vCPUs.", "Our DFT code, HSE06 single point (30 atoms, 48 k-points): 2.3 min on 32 vCPUs (AMD EPYC).", "Our DFT code, r²SCAN DFPT Γ-point phonons, permittivity and Born charges with their ground state (30 atoms, 48 k-points, further k-points of its own for the field's response): 12 s on one H100 GPU.", "pydefect, finite-size charge corrections, 16 runs: 2 to 3 s each on 4 vCPUs, summing to 37 s.", "Our DFT code, r²SCAN+rVV10 single point, 4 runs (1 k-point): from 52 s (91 atoms, charged cell) to 1.7 min (91 atoms, spin-polarised, charged cell) on 4 vCPUs (Intel Xeon), summing to 4.5 min.", "Our DFT code, r²SCAN+rVV10 single point with band energies (30 atoms, 48 k-points, bands at 4 k-points): 30 s on 4 vCPUs (Intel Xeon).", "Its runs, timed or not, include those on the perfect crystal, and any on an element, but not those behind its hull of competing phases."]}}